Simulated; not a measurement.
{"formula": "Cd3TeS2", "space_group": "Fdd2", "property": "point defect", "of": {"defect": "Te on S's site", "site": ["S", "8a", 0, 0, 0.1355]}, "method": {"name": "HSE06 supercell at one k-point, with the atoms held where r²SCAN+rVV10 left them after a search in PBEsol, and corrected for its size", "program": "VASP 6.6.1, with our DFT code for the band gap and the permittivities, and pydefect 0.10.1 for the correction"}, "notes": ["Charges from +2 to −2 were calculated, in a supercell of 72 atoms whose images lie 12.1 Å apart. There, at one mean-value k-point, away from Γ, VASP relaxed 17 defect structures with PBEsol, and then, with r²SCAN+rVV10, the best at each charge that the defect held. A relaxation stops, often at its first step in the second functional, once it is predicted to gain under 4 meV more in the first or 8 meV in the second, and that gain is counted. One that runs out of steps may have up to 50 meV left. The size correction (after Kumagai and Oba) uses a static permittivity of 9.8 to 9.9 by axis. Of three sites it is on the one that is lowest at a charge of 0, by 0.08 and 0.12 eV in PBEsol. Its other charges were started only there, and on another site its levels may differ.", "An electron that might trap itself beside it wasn't sought. Only the nearest neighbours are listed, so longer bonds may be left out.", "The remaining notes are on the crystal's structure and ground state.", "Without spin–orbit coupling, a narrow gap in r²SCAN+rVV10 of a compound of Sb, Te, Hg or Tl can be too wide as well as too narrow."], "structure": {"cell": {"a": 8.579, "b": 25.74, "c": 12.114}, "sites": [["Cd", "16b", 0.0005, 0.2406, 0], ["Cd", "16b", 0.0184, 0.4186, 0.5164], ["Cd", "16b", 0.0182, 0.0783, 0.511], ["Te", "16b", 0.0017, 0.3295, 0.1331], ["S", "8a", 0, 0, 0.1355], ["S", "8a", 0, 0, 0.6361], ["S", "16b", 0.0006, 0.164, 0.1334]], "relaxed_in": "r²SCAN+rVV10", "starting_structure": "a calculated one from the Alexandria database"}, "values": {"host_band_gap_eV": 1.67, "stable_charges": [0], "transition_levels": []}, "ground_state": {"method": "r²SCAN+rVV10", "program": "our DFT code", "energy_above_hull_meV_per_atom": 23, "magnetic_order": "none"}, "notes_on_the_results": {"notes": ["VASP then ran HSE06 on one of the defect's structures and on the perfect cell, with the atoms held. Those are the states that were stable in r²SCAN or might become so, and the hybrid hasn't tested any other charge. The valence-band top is the perfect cell's highest level, moved by r²SCAN's step from its k-point to the true top, and the gap of 1.7 eV is HSE06's by our DFT code. These values leave out spin–orbit coupling, which narrows the ground state's gap by 0.10 eV.", "The defect is neutral at every Fermi level, with no level found in the gap. No positive state was found to be stable in the gap. No negative state was found to be stable in the gap.", "Counting from the valence-band top, the study from r²SCAN+rVV10's energies, in the same gap, has no level in the gap.", "At a charge of 0, it has 4 Cd at 2.79 Å, where S had 4 Cd at 2.56 Å."], "on_the_method": {"known_error": "This sort of defect wasn't checked systematically, but donors' levels deeper than 0.1 eV were 0.3 eV from measured ones on average, and anion vacancies' 0.5 eV."}}, "run_times": {"this_property": ["Our DFT code, r²SCAN single point (24 atoms, 15 k-points): 34 s on 4 vCPUs (AMD EPYC).", "Our DFT code, r²SCAN single point (24 atoms, 75 k-points): 25 s on 16 vCPUs (AMD EPYC).", "Our DFT code, r²SCAN single point with band energies (24 atoms, 15 k-points, bands at 33 k-points): 31 s on 16 vCPUs (AMD EPYC).", "Our DFT code, r²SCAN single point with band energies (24 atoms, 15 k-points, bands at 4 k-points): 37 s on 4 vCPUs (AMD EPYC).", "Our DFT code, HSE06 single point (24 atoms, 32 k-points): 5.4 min on 32 vCPUs (AMD EPYC).", "Our DFT code, r²SCAN single point with band energies (24 atoms, 32 k-points, bands at 4 k-points): 42 s on 4 vCPUs (AMD EPYC).", "Our DFT code, r²SCAN DFPT Γ-point phonons, permittivity and Born charges with their ground state (24 atoms, 48 k-points, further k-points of its own for the field's response): 7.0 min on 16 vCPUs (AMD EPYC).", "pydefect, finite-size charge corrections, 13 runs: 2 to 3 s each on 4 vCPUs (Intel Xeon), summing to 27 s.", "Its runs, timed or not, include those on the perfect crystal, and the semilocal search for the defect's structures."]}}